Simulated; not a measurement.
{"formula": "Na2AuZn3", "space_group": "R-3m", "property": "Bader charges", "method": {"name": "r²SCAN, with Bader's analysis of the density", "program": "our DFT code", "known_error": "In our tests on over 100 crystals, our DFT code's and VASP's mean charges of an element differed by 0.01 e in the median, and by about 0.3 e at most, in perchlorates, where our DFT code's match a calculation with all the electrons."}, "notes": ["A Bader charge is not an oxidation state: in a salt it's usually smaller, and in an alloy it also counts how the atoms share the space.", "Our own script averages the atoms' charges, and gives any maximum of the density on a bond between two like atoms of a non-metal or metalloid to those atoms.", "Electrons between the atoms, as in an electride, count as an atom's unless the density has a maximum there.", "The values leave out spin–orbit coupling."], "caution": "The crystal's structure or ground state is in some doubt; see the notes after the results.", "structure": {"cell": {"a": 5.33, "c": 13.374}, "sites": [["Na", "6c", 0, 0, 0.3728], ["Au", "3a", 0, 0, 0], ["Zn", "9d", 0.5, 0, 0.5]], "relaxed_in": "r²SCAN", "starting_structure": "a calculated one from the Alexandria database"}, "values": {"mean_charges_e": {"Na": 0.79, "Au": -1.1, "Zn": -0.16}, "mean_basin_volumes_Å3": {"Na": 9.1, "Au": 29.7, "Zn": 20.6}}, "ground_state": {"method": "r²SCAN", "program": "our DFT code", "energy_above_hull_meV_per_atom": 33, "magnetic_order": "none"}, "notes_on_the_results": {"notes": ["The remaining notes are on the crystal's structure and ground state.", "The crystal lies 33 meV per atom above another structure of this formula, one built by analogy with a form of Na₂PtZn₃, in space group P6_3/mmc."]}, "run_times": {"this_property": ["Our DFT code, r²SCAN single point with Bader charges (6 atoms, 1,024 k-points): 26 s on 4 vCPUs (Intel Xeon)."]}}